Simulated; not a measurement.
{"formula": "CoSBr", "space_group": "Pmmn", "property": "spin–orbit splittings at the band edges", "method": {"name": "r²SCAN with spin–orbit coupling", "program": "dft", "known_error": "In our tests on 11 semiconductors with no atom heavier than tellurium, r²SCAN's split-off energies were typically 5% under the measured ones (in Carrier and Wei, arXiv:cond-mat/0403409), while its gaps are usually too narrow, and its spin splittings have had only one test against measurement (Sakano et al., arXiv:1205.3005)."}, "notes": ["The bands, and so the gap, were made self-consistent with spin–orbit coupling, with no atom moved.", "The crystal has an inversion, which with time reversal keeps every level twofold, so no band's spins are split.", "Coordinates of k are in the reciprocal axes of the conventional cell."], "caution": "The crystal's structure or ground state is in some doubt; see the notes after the results.", "values": {"r²SCAN_gap_without_the_coupling_eV": 0.14, "r²SCAN_gap_with_the_coupling_eV": 0.13, "valence_top_at": "Γ", "conduction_bottom_at": "zone-boundary point k = (0, 0, 0.5)", "valence_spin_splitting_meV": 0, "valence_spin_splitting_coefficient_α_eV_Å": 0, "conduction_spin_splitting_meV": 0, "conduction_spin_splitting_coefficient_α_eV_Å": 0}, "structure": {"origin_choice": 2, "cell": {"a": 3.374, "b": 4.405, "c": 7.898}, "sites": [["Co", "2a", 0.25, 0.25, 0.1227], ["S", "2b", 0.25, 0.75, 0.0612], ["Br", "2b", 0.25, 0.75, 0.6612]], "relaxed_in": "r²SCAN+rVV10", "starting_structure": "a calculated one, made by putting other elements into a structure from the Materials Project or the Crystallography Open Database and relaxing it with the learned potential PET-OMat"}, "ground_state": {"method": "r²SCAN+rVV10", "program": "dft", "energy_above_hull_meV_per_atom": 63, "magnetic_order": "none"}, "notes_on_the_results": {"notes": ["Without the coupling, neither edge is a threefold level that lies clear of the other bands, so no split-off energy is given.", "The remaining notes are on the crystal's structure and ground state.", "In r²SCAN+rVV10, a gap as narrow as this crystal's is often half the real one, or less."]}, "run_times": {"this_property": ["r²SCAN single point, 2 runs (6 atoms): 5 s (105 k-points) and 14 s (336 k-points) on 4 vCPUs.", "r²SCAN single point with band energies, 2 runs (6 atoms, 210 k-points): 8 s (bands at 16 k-points) and 11 s (bands at 197 k-points) on 4 vCPUs (Intel Xeon).", "r²SCAN+SOC single point with band energies (6 atoms, 126 k-points, with a search for the band edges over many further k-points): 5 s on 16 vCPUs (AMD EPYC).", "Together these used 3.9 vCPU-minutes."]}}